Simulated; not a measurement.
{"formula": "NdMnSi2", "space_group": "Cmcm", "property": "Bader charges", "method": {"name": "r²SCAN, with Bader's analysis of the density", "program": "our DFT code", "known_error": "In our tests on ten compounds of lanthanides with 4f in the core, our DFT code's charge on the lanthanide was 0.03 to 0.08 e higher than VASP's, and no other element's differed by more."}, "notes": ["Sites are numbered by element in the order of the structure's list, and are given only where an element's atoms differ by 0.05 e or more.", "A Bader charge is not an oxidation state: in a salt it's usually smaller, and in an alloy it also counts how the atoms share the space.", "Our own script averages the atoms' charges, and gives any maximum of the density on a bond between two like atoms of a non-metal or metalloid to those atoms.", "Electrons between the atoms, as in an electride, count as an atom's unless the density has a maximum there.", "The remaining notes are on the crystal's structure and ground state.", "Nd is calculated as trivalent, with its 4f electrons held in the core, so their moment and levels are left out. Its PAW file is pslibrary's, regenerated with an added f projector that was set by agreement with VASP.", "r²SCAN can give a metal moments that are too large, or that the real one lacks, and can choose the wrong order."], "caution": "The crystal's structure or ground state is in some doubt; see the notes after the results.", "structure": {"cell": {"a": 4.156, "b": 17.523, "c": 4.071}, "sites": [["Nd", "4c", 0, 0.1001, 0.25], ["Mn", "4c", 0, 0.7505, 0.25], ["Si", "4c", 0, 0.3274, 0.25], ["Si", "4c", 0, 0.4654, 0.25]], "relaxed_in": "r²SCAN", "starting_structure": "a calculated one from the Materials Project"}, "values": {"mean_charges_e": {"Nd": 1.46, "Mn": 0.29, "Si": -0.87}, "charges_of_unlike_sites_e": {"Si1": -0.91, "Si2": -0.84}, "mean_basin_volumes_Å3": {"Nd": 19.5, "Mn": 13.9, "Si": 20.3}}, "ground_state": {"method": "r²SCAN", "program": "our DFT code", "energy_above_hull_meV_per_atom": 0, "magnetic_order_without_4f_moments": "antiferromagnetic"}, "notes_on_the_results": {"notes": ["The remaining notes are on the crystal's structure and ground state.", "In its magnetic order, a distortion shifts atoms by up to 0.04 Å, which is averaged out in the structure that is given."]}, "run_times": {"this_property": ["Our DFT code, r²SCAN single point with Bader charges (16 atoms, 384 k-points, spin-polarised): 60 s on 16 vCPUs (AMD EPYC)."]}}